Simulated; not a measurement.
{"formula": "Fe10OF19", "space_group": "P1", "property": "effective masses", "method": {"name": "r²SCAN+U without spin–orbit coupling or phonons, as the bare bands' conductivity masses, averaged over each edge's carriers at 300 K", "program": "The DFT code and BoltzTraP2 26.3.1"}, "notes": ["A carrier's mass is the harmonic mean over directions.", "The distance to the next band is the least at one k-point, among the states within 0.1 eV of the edge.", "A density-of-states mass is that of one band with both spins which would hold as many carriers.", "The moments are held in their order, which a real crystal may have lost at 300 K. Another order, even of nearly the same energy, can halve or double a heavy mass.", "Values are capped at 50 mₑ. A heavier mass is only rough, and the interpolation's noise can make it far too light.", "The calculated cell is nearly 5 copies of a smaller one. That folds the bands, so the next band can be the same one, brought from another wavevector.", "These masses can depend strongly on the U, and with the same U two codes differed by a quarter in one of our tests. Real carriers in such a crystal may hop as small polarons, which are left out.", "The remaining notes are on the crystal's structure and ground state.", "In our tests on five chlorides and bromides, the gap in r²SCAN with a U was up to 1.5 eV too narrow. We have tested no fluoride, whose gap may be several eV too narrow.", "r²SCAN+U can choose the wrong magnetic order, or give one to a crystal that really has none."], "caution": "Some of these results are doubtful; see the notes after them.", "values": {"electron_mass_mₑ": "over 50", "electron_masses_by_direction_mₑ": {"at 9° from a": "over 50", "at 10° from b": "over 50", "normal to the ab plane": "over 50"}, "electron_density_of_states_mass_mₑ": 15, "effective_density_of_conduction_states_at_300_K_per_cm3": 1.5e+21, "distance_to_the_next_conduction_band_of_its_spin_eV": 0.09, "distance_to_the_conduction_bottom_of_the_other_spin_eV": 1.6, "hole_mass_mₑ": "over 50", "hole_masses_by_direction_mₑ": {"normal to the bc plane": "over 50", "at 2° from b": "over 50", "at 2° from the normal to the ab plane": "over 50"}, "hole_density_of_states_mass_mₑ": 26, "effective_density_of_valence_states_at_300_K_per_cm3": 3.3e+21, "distance_to_the_next_valence_band_of_its_spin_eV": 0.14, "distance_to_the_valence_top_of_the_other_spin_eV": 0.0}, "structure": {"cell": {"a": 4.708, "b": 5.733, "c": 13.606, "alpha": 81.2, "beta": 89.77, "gamma": 89.65}, "sites": [["Fe", "1a", 0, 0, 0], ["Fe", "1a", -0.0027, 0.4091, 0.7997], ["Fe", "1a", 0.006, 0.8105, 0.5941], ["Fe", "1a", 0.4962, 0.5036, 0.0011], ["Fe", "1a", 0.4986, 0.3111, 0.5995], ["Fe", "1a", 0.5003, 0.9062, 0.7986], ["Fe", "1a", 0.5021, 0.0982, 0.1997], ["Fe", "1a", 0.5117, 0.6941, 0.3956], ["Fe", "1a", 0.9793, 0.2301, 0.3954], ["Fe", "1a", 0.9847, 0.5991, 0.2077], ["O", "1a", 0.7993, 0.5044, 0.346], ["F", "1a", 0.1942, 0.6781, 0.0629], ["F", "1a", 0.1959, 0.4894, 0.6586], ["F", "1a", 0.2008, 0.9051, 0.451], ["F", "1a", 0.1987, 0.0857, 0.8585], ["F", "1a", 0.2052, 0.2654, 0.2687], ["F", "1a", 0.2864, 0.3806, 0.4625], ["F", "1a", 0.2962, 0.181, 0.0608], ["F", "1a", 0.2993, 0.5861, 0.8592], ["F", "1a", 0.3025, 0.9882, 0.656], ["F", "1a", 0.3012, 0.7806, 0.2575], ["F", "1a", 0.6891, 0.637, 0.5426], ["F", "1a", 0.6991, 0.8231, 0.9391], ["F", "1a", 0.7021, 0.416, 0.1399], ["F", "1a", 0.7013, 0.2284, 0.7378], ["F", "1a", 0.7143, 0.0196, 0.3398], ["F", "1a", 0.7961, 0.3227, 0.9393], ["F", "1a", 0.7983, 0.919, 0.1393], ["F", "1a", 0.8041, 0.7324, 0.7369], ["F", "1a", 0.8022, 0.1385, 0.5317]], "relaxed_in": "r²SCAN+U (U = 2.5 eV on Fe)", "starting_structure": "a calculated one from the Materials Project"}, "ground_state": {"method": "r²SCAN+U", "program": "dft", "energy_above_hull_meV_per_atom": 15, "magnetic_order": "ferrimagnetic"}, "notes_on_the_results": {"notes": ["Electrons: 130 mₑ at 9° from a, 580 at 10° from b and over 100000 normal to the ab plane, with a harmonic mean of 310. Their density-of-states mass, that of one band with both spins which would hold as many carriers as all their valleys do, is 15.4 mₑ. At the edge's own wavevector, the next band of its spin lies 0.12 eV higher. Among the states within 0.1 eV of the edge, that vertical distance falls to about 0.09 eV. The other spin's edge lies about 1.60 eV higher.", "Holes: 110 mₑ normal to the bc plane, 1700 at 2° from b and 15000 at 2° from the normal to the ab plane, with a harmonic mean of 320. Their density-of-states mass, that of one band with both spins which would hold as many carriers as all their valleys do, is 26.0 mₑ. At the edge's own wavevector, the next band of its spin lies 0.17 eV lower. Among the states within 0.1 eV of the edge, that vertical distance falls to about 0.14 eV. The other spin's edge lies at about the same level."], "on_the_method": {"known_error": "We have no test on magnets or on bands as narrow as its electrons' and holes', whose masses depend strongly on the functional and the U, and whose real carriers often hop as small polarons."}}, "run_times": {"this_property": ["r²SCAN+U single point with band energies, 4 runs (30 atoms, 112 k-points, spin-polarised): from 2.2 min (bands at 28 k-points) to 11 min (bands at 320 k-points) on 16 vCPUs, summing to 20 min.", "BoltzTraP2, band interpolation and Boltzmann transport (30 atoms, 12 bands, 82 irreducible k-points): 5 s on 4 vCPUs (AMD EPYC).", "Together these used 5.4 vCPU-hours."]}}